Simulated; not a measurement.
{"film": "amorphous Na₂Si₂O₅", "guest": "Ta", "charge": "+3", "method": "Plane-wave PAW DFT in our DFT code, at Γ, in fixed periodic cells with one added atom of the guest. Many starts were proposed by a learned potential, and r²SCAN found every structure here, with a cutoff of 330 eV, coarse grids and a held total spin. Energies are single points at those structures, with a free spin and the program's search for lower electronic states, in r²SCAN, r²SCAN+rVV10 and PBEsol at 570 eV, and in HSE06 and DD-PBE0 at 510 eV. (The cutoffs are smooth, and the program's warnings quote their upper ends, 10% higher.) Another method may prefer another site, spin or path than r²SCAN's. DD-PBE0 is PBE0 with 1/ε∞ of exact exchange, here 0.44. A full shell with a wide gap was tested for a magnetic state only in r²SCAN. There is no spin–orbit coupling, and no thermal or zero-point term. A cell's highest filled and lowest empty Kohn–Sham levels are given where they lie at the guest, shifted for its images, which can put them outside the gap.", "cells": "The film is modelled by 6 periodic cells, with no surface, which were chosen from 8 for a low energy, a wide gap and few dangling bonds. First the learned potential PET-MAD-S 1.6 quenched them from the melt at a median rate of about 70 K/ps, with springs to keep hot anions from pairing. r²SCAN, in an earlier build of our DFT code, then aged each by keeping whichever of over 100 local disturbances lowered it, and r²SCAN+rVV10 relaxed it to zero stress. This record uses 2 of them.", "check_against_measurements": "This film and charge haven't been checked. In the method's main check, which it missed, singly charged ions' barriers in SiO₂ and As₂Se₃ were about a quarter too low. Six looser comparisons were from 56% too low to 31% too high, and four disputed or doubtful measurements were missed by factors of 2 to 9.", "known_errors": "Cells' barriers scatter by a median 21% of their mean. A missed chain leaves a barrier too high, and a missed site too low. Searched twice as hard from another seed, 11 barriers under 2.8 eV moved by a mean of 7% (37% at worst). Higher ones are usually too high: 11 moved by a mean of 12% (39% at worst), mostly downwards. The RPA, at r²SCAN's structures, differed from 113 full shells' barriers by a mean of 4%, and VASP's r²SCAN from 14 barriers by 1%. In cells four times as large, 9 barriers at charge +1 moved by a mean of 1.4%, and 3 other saddles weren't found again. Real films have rarer and deeper traps, and other defects, than a few small cells do.", "film_alone": {"atoms_in_a_cell": {"Na": 24, "O": 60, "Si": 24}, "density_g_per_cm3": 2.49, "r²SCAN_permittivity_at_Γ_as_a_median_of_three_cells": {"static": 5.92, "optical": 2.27}, "gap_at_Γ_eV": {"r²SCAN": 4.28, "r²SCAN+rVV10": 4.16, "PBEsol": 3.69, "HSE06": 5.36, "DD-PBE0": 8.0}}, "definitions": "A cell's barrier is the highest top on the lowest chain of hops found that takes the guest from its lowest site to a site at least 10 Å away, and counts from the lowest site. The search, in r²SCAN, pulled the guest from the low sites in many directions, ran elastic bands between some of them, converged the saddles that mattered, and relaxed to both sides of each. The other methods were run only at the first site and r²SCAN's one or two highest tops, so they can miss their own highest. It's that atom's own barrier, with no field and no other defect. The charge is the whole cell's, and the barrier has no correction for its images. The film's strain energy is that of its atoms as they stand, with the guest taken away, over the untouched film. Its lasting change compares the last site with the first, each emptied and relaxed. Two of the film's atoms count as bonded up to 0.33 Å over their covalent radii's sum, unless both are Si, Ge, B or P and they share two or more N, O or C neighbours. A bond is listed as broken or made only if their distance also changes by over 0.5 Å, and a metal's contacts with metals, Si or Ge aren't listed.", "this_charge's_mean_energy_over_the_stablest_at_mid-gap_eV": {"r²SCAN": 0.0, "HSE06": 0.0}, "mean_barrier_eV": {"r²SCAN+rVV10": 6.17, "PBEsol": 6.03, "HSE06": 6.32, "DD-PBE0": 6.43}, "methods_spread_percent_of_r²SCAN's": 6, "methods_agree_on_the_cells'_order": true, "rates": {"about": "log₁₀ of the rate a second of such a move, from each method's mean barrier, with an assumed prefactor of 10¹³ a second, no field, and the film and the charge unchanged. An error of 0.2 eV is 1.5 powers of ten at 400 °C.", "100 °C": {"r²SCAN": -70.7, "r²SCAN+rVV10": -70.3, "PBEsol": -68.4, "HSE06": -72.4, "DD-PBE0": -73.8, "r²SCAN's_slowest_and_fastest_cells": [-73.6, -67.8]}, "400 °C": {"r²SCAN": -33.4, "r²SCAN+rVV10": -33.2, "PBEsol": -32.1, "HSE06": -34.3, "DD-PBE0": -35.1, "r²SCAN's_slowest_and_fastest_cells": [-35.0, -31.8]}}, "by_cell": {"cell 1": {"search": "524 pulls (168 of them drawing together atoms of the film that had lost a bond) and 16 bands met 424 sites and 20 converged saddles, in 35,340 force calls, of which the last 8,349 gained little or nothing. It had gone on from a lower site that was found after it first ended.", "barrier_eV": {"r²SCAN+rVV10": 5.97, "PBEsol": 5.62, "HSE06": 6.02, "DD-PBE0": 6.19}, "r²SCAN": {"lowest_site": {"film's_bonds_changed": {"broken": {"Na–O": 22, "Si–O": 1}, "made": {"Na–O": 21, "Si–O": 1}}, "neighbours_Å": "O 1.95, O 1.95, O 1.97, O 2.00, Na 3.27", "guest's_Bader_charge_e": 2.01, "cell's_moment_μB": 0, "highest_filled_level": {"over_the_film's_valence_edge_eV": 0.48, "share_on_the_guest": 0.65}, "lowest_empty_level": {"over_the_film's_valence_edge_eV": 2.55, "share_on_the_guest": 0.68}, "film's_strain_energy_eV": 7.42, "atoms_within_3.6_Å_of_the_guest_xyz": "O -1.94 -0.15 0.08; O -0.46 1.77 -0.69; O 1.88 0.59 -0.08; O 0.09 -1.95 0.42; Si -2.84 0.37 1.36; Si 0.05 2.51 -2.04; Na 1.44 -2.60 -1.33; Na 0.43 0.65 3.17; Si 2.50 1.97 -0.73; Na -2.24 -2.34 -0.76; O -2.02 0.54 2.70; Si 0.08 -3.13 1.54; O 1.69 2.22 -2.17"}, "highest_top": {"distance_from_the_lowest_site_Å": 7.4, "film's_bonds_changed_since_then": {"broken": {"Na–O": 37}, "made": {"Na–O": 31, "Si–O": 1}}, "neighbours_Å": "O 1.85, O 1.87, O 2.08, O 2.53", "guest's_Bader_charge_e": 2.0, "cell's_moment_μB": 0.0, "guest's_Hirshfeld_moment_μB": 0.02, "highest_filled_level": {"over_the_film's_valence_edge_eV": 0.37, "share_on_the_guest": 0.63}, "lowest_empty_level": {"over_the_film's_valence_edge_eV": 2.29, "share_on_the_guest": 0.59}, "film's_strain_energy_eV": 9.0, "atoms_within_3.6_Å_of_the_guest_xyz": "O -1.24 -1.26 0.56; O 0.35 0.62 1.73; O 1.60 0.42 -1.26; O -0.20 2.03 -1.49; Si -0.61 -2.71 0.98; O -1.81 -0.15 -2.35; Na 2.08 2.05 0.82; Si 0.98 1.49 -2.48; O 0.05 -1.94 -2.54; Si 2.90 -0.81 -1.27; O 2.18 -2.33 -1.10; Na 2.45 -0.87 2.19; Si -0.37 0.81 3.31; Si -0.69 -0.74 -3.30; O -0.19 -3.47 -0.40; O 0.65 -2.82 1.99; Si 0.85 -3.06 -1.69"}, "hops": [{"top_eV": 4.49, "top_is": "the highest point of a pull or a band, as no saddle converged", "neighbours_at_the_top_Å": "O 1.87, O 1.93, O 1.95, Na 3.23", "next_site_eV": 1.43, "neighbours_there_Å": "O 1.82, O 1.97, O 1.99, O 2.10, Na 3.59", "guest_moves_Å": 3.3, "film's_largest_move_Å": 2.5, "lesser_sites_passed": 2}, {"top_eV": 4.79, "top_is": "the highest point of a pull or a band, as no saddle converged", "neighbours_at_the_top_Å": "O 1.89, O 1.91, O 1.96, O 2.49, Na 3.53, Na 3.62", "next_site_eV": 1.51, "neighbours_there_Å": "O 1.92, O 1.94, O 2.01, O 2.07", "guest_moves_Å": 1.1, "film's_largest_move_Å": 1.9, "lesser_sites_passed": 2}, {"top_eV": 5.24, "top_is": "the highest point of a pull or a band, as no saddle converged", "neighbours_at_the_top_Å": "O 1.84, O 1.90, O 2.00, O 2.65, Na 3.02, Na 3.77", "next_site_eV": 2.11, "neighbours_there_Å": "O 1.97, O 2.01, O 2.01, O 2.16, O 2.19, Na 3.18", "guest_moves_Å": 1.9, "film's_largest_move_Å": 1.4}, {"top_eV": 4.53, "top_is": "the highest point of a pull or a band, as no saddle converged", "neighbours_at_the_top_Å": "O 1.90, O 1.91, O 1.95, O 2.42", "next_site_eV": 2.09, "neighbours_there_Å": "O 1.96, O 2.00, O 2.01, O 2.17, O 2.19, Na 3.25", "guest_moves_Å": 0.1, "film's_largest_move_Å": 0.7}, {"top_is": "the highest point of a pull or a band, as no saddle converged", "neighbours_at_the_top_Å": "O 1.85, O 1.87, O 2.08, O 2.53", "next_site_eV": 0.22, "neighbours_there_Å": "O 1.90, O 1.93, O 1.96, O 1.97, Na 3.83", "guest_moves_Å": 3.9, "film's_largest_move_Å": 3.3, "lesser_sites_passed": 2}, {"top_eV": 3.9, "top_is": "the highest point of a pull or a band, as no saddle converged", "neighbours_at_the_top_Å": "O 1.82, O 1.94, O 2.02, O 2.66", "next_site_eV": 2.31, "neighbours_there_Å": "O 1.92, O 2.06, O 2.08, O 2.08, O 2.34, Na 3.25", "guest_moves_Å": 2.3, "film's_largest_move_Å": 3.1, "lesser_sites_passed": 2}], "film's_bonds_changed_at_the_end": {"broken": {"Na–O": 49, "Si–O": 1}, "made": {"Na–O": 44, "Si–O": 1}}, "lasting_change_in_the_film_eV": 0.63}}, "cell 2": {"search": "425 pulls (94 of them drawing together atoms of the film that had lost a bond) and 9 bands met 389 sites and 20 converged saddles, in 29,809 force calls, of which the last 8,780 gained little or nothing. It had gone on from a lower site that was found after it first ended.", "barrier_eV": {"r²SCAN+rVV10": 6.38, "PBEsol": 6.43, "HSE06": 6.61, "DD-PBE0": 6.66}, "r²SCAN": {"lowest_site": {"film's_bonds_changed": {"broken": {"Na–O": 31, "Si–O": 1}, "made": {"Na–O": 28, "Si–O": 1}}, "neighbours_Å": "O 1.92, O 1.95, O 1.95, O 1.97, Na 3.40", "guest's_Bader_charge_e": 1.99, "cell's_moment_μB": 0, "highest_filled_level": {"over_the_film's_valence_edge_eV": 0.29, "share_on_the_guest": 0.62}, "film's_strain_energy_eV": 7.97, "atoms_within_3.6_Å_of_the_guest_xyz": "O 0.13 -1.62 -1.01; O -1.73 0.41 -0.80; O 0.41 1.82 0.57; O 1.35 -0.65 1.28; Si 1.59 2.69 -0.17; Si 1.36 -1.65 2.54; Na -1.44 -3.04 0.34; Na -2.44 0.14 2.35; Si -0.28 -2.37 -2.42; O 1.23 2.76 -1.78; Si -3.26 0.58 -1.29; Na 3.53 0.12 0.53"}, "highest_top": {"distance_from_the_lowest_site_Å": 8.2, "film's_bonds_changed_since_then": {"broken": {"Na–O": 20, "Si–O": 1}, "made": {"Na–O": 27, "Si–O": 1}}, "neighbours_Å": "O 1.88, O 1.90, O 2.12, O 2.35, O 2.94", "guest's_Bader_charge_e": 1.99, "cell's_moment_μB": 0.0, "guest's_Hirshfeld_moment_μB": 0.02, "highest_filled_level": {"over_the_film's_valence_edge_eV": -0.13, "share_on_the_guest": 0.69}, "lowest_empty_level": {"over_the_film's_valence_edge_eV": 1.63, "share_on_the_guest": 0.62}, "film's_strain_energy_eV": 9.03, "atoms_within_3.6_Å_of_the_guest_xyz": "O 0.00 1.50 1.13; O 0.84 0.44 -1.64; O -1.17 -0.51 1.69; O -0.85 -1.44 -1.66; Si -0.76 0.96 2.47; Si 0.33 -0.70 -2.73; O 0.49 -2.89 -0.11; Na -1.33 1.53 -2.25; Si 0.09 -2.92 -1.71; Si -2.01 -1.77 2.36"}, "hops": [{"top_eV": 4.75, "neighbours_at_the_top_Å": "O 1.82, O 1.87, O 2.10, O 2.88, Na 3.50", "next_site_eV": 2.75, "neighbours_there_Å": "O 1.88, O 1.90, O 1.95, O 2.32", "guest_moves_Å": 6.1, "film's_largest_move_Å": 3.2, "lesser_sites_passed": 9}, {"top_eV": 6.15, "top_is": "the highest point of a pull or a band, as no saddle converged", "neighbours_at_the_top_Å": "O 1.93, O 1.94, O 1.95, O 2.10", "next_site_eV": 2.49, "neighbours_there_Å": "O 1.86, O 1.87, O 1.87", "guest_moves_Å": 0.6, "film's_largest_move_Å": 1.8, "lesser_sites_passed": 1}, {"neighbours_at_the_top_Å": "O 1.88, O 1.90, O 2.12, O 2.35, O 2.94", "next_site_eV": 4.08, "neighbours_there_Å": "O 1.92, O 1.93, O 2.19, O 2.19, O 2.41, Na 3.37", "guest_moves_Å": 2.5, "film's_largest_move_Å": 3.8, "lesser_sites_passed": 6}, {"top_eV": 5.68, "neighbours_at_the_top_Å": "O 1.92, O 1.95, O 2.17, O 2.21, O 2.42", "next_site_eV": 1.82, "neighbours_there_Å": "O 1.85, O 1.87, O 1.95, O 1.96, Si 2.77", "guest_moves_Å": 1.4, "film's_largest_move_Å": 6.4, "lesser_sites_passed": 7}, {"top_eV": 4.17, "top_is": "the highest point of a pull or a band, as no saddle converged", "neighbours_at_the_top_Å": "O 1.79, O 1.84, O 1.87, Si 2.60", "next_site_eV": 2.05, "neighbours_there_Å": "O 1.91, O 1.96, O 2.00, O 2.01, O 2.08, Si 2.64", "guest_moves_Å": 1.7, "film's_largest_move_Å": 1.8, "lesser_sites_passed": 2}, {"top_eV": 5.0, "top_is": "the highest point of a pull or a band, as no saddle converged", "neighbours_at_the_top_Å": "O 1.93, O 1.98, O 1.99, O 2.08, O 2.34, Si 2.56", "next_site_eV": 2.55, "neighbours_there_Å": "O 1.94, O 1.97, O 2.03, O 2.05, O 2.06, Si 2.58", "guest_moves_Å": 1.3, "film's_largest_move_Å": 1.6}], "film's_bonds_changed_at_the_end": {"broken": {"Na–O": 35, "Si–O": 2}, "made": {"Na–O": 35, "Si–O": 1}}, "lasting_change_in_the_film_eV": 0.83}}}, "doubts": ["Some of these results are doubtful; see the notes after them."], "notes_on_the_results": {"doubts": ["The highest top in cell 1 is the highest point of a pull or a band, as no saddle converged, so it's rough."]}, "run_times": ["further relaxations at one charge, in r²SCAN at the searches' cutoff, in our DFT code, 2 runs (109 atoms): 114 to 121 s each on one H100.", "a stretch of the search for hops, in r²SCAN at the searches' cutoff, in our DFT code, 8 runs (109 atoms): 343 to 2,244 s each on one H100.", "searches for saddles and their ends with a learned potential, and not DFT, 8 runs (109 atoms): 503 to 1,203 s each on one shared H100.", "relaxations of the film with the guest taken out, in r²SCAN at the searches' cutoff, in our DFT code, 4 runs (108 atoms): 215 to 499 s each on 4 vCPUs (AMD EPYC, AMD EPYC 9755, Intel Xeon).", "single points in r²SCAN, with the search for lower states, in our DFT code, 10 runs (108 to 109 atoms): 111 to 1,588 s each on 8 vCPUs (AMD EPYC 9755).", "single points in r²SCAN, then r²SCAN+rVV10, then PBEsol, with the search for lower states, in our DFT code, 4 runs (109 atoms): 364 to 1,017 s each on 8 vCPUs (AMD EPYC 9755).", "single points in HSE06, then DD-PBE0, with the search for lower states, in our DFT code, 4 runs (109 atoms): 42 to 92 s each on one H100."]}